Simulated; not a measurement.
{"formula": "KNa2O(OH)", "space_group": "I4mm", "property": "point defect", "of": {"defect": "N on O's site", "site": ["O", "2a", 0, 0, 0.364]}, "method": {"name": "HSE06 supercell at one k-point, with the atoms held where r²SCAN left them after a search in PBEsol, and corrected for its size", "program": "VASP 6.6.1, with our DFT code for the band gap and the permittivities, and pydefect 0.10.1 for the correction"}, "notes": ["Each charge's spin was chosen at a k-point that splits degenerate levels, and in PBEsol unless another came close there, so a higher one may be the true one. Only the nearest neighbours are listed, so longer bonds may be left out.", "The remaining notes are on the crystal's structure and ground state.", "The gap in r²SCAN is typically 20 to 30% too narrow, by our tests."], "caution": "Some of these results are doubtful; see the notes after them.", "structure": {"cell": {"a": 3.901, "c": 10.448}, "sites": [["K", "2a", 0, 0, 0], ["Na", "4b", 0, 0.5, 0.2416], ["O", "2a", 0, 0, 0.364], ["O", "2a", 0, 0, 0.6302], ["H", "2a", 0, 0, 0.4601]], "relaxed_in": "r²SCAN", "starting_structure": "a calculated one, made by putting other elements into a structure from the Materials Project or the Crystallography Open Database and relaxing it with the learned potential PET-OMat"}, "values": {"host_band_gap_eV": 3.84, "stable_charges": null, "transition_levels": [{"charges": "+1/0", "above_valence_band_eV": null, "below_conduction_band_eV": null}, {"charges": "0/-1", "above_valence_band_eV": 1.77, "below_conduction_band_eV": 2.07}]}, "ground_state": {"method": "r²SCAN", "program": "our DFT code", "energy_above_hull_meV_per_atom": 41, "magnetic_order": "none"}, "notes_on_the_results": {"notes": ["Charges from +1 to −1 were calculated, in a supercell of 54 atoms whose images lie 9.8 Å apart. There, at one mean-value k-point, away from Γ, VASP relaxed ten defect structures with PBEsol, and then, with r²SCAN, the best at each charge that the defect held. A relaxation stops, often at its first step in the second functional, once it is predicted to gain under 4 meV more in the first or 8 meV in the second, and that gain is counted. One that runs out of steps may have up to 50 meV left. The size correction (after Kumagai and Oba) uses a static permittivity of 8.2 to 14.2 by axis. Of two sites it is on the one that is lowest at a charge of −1, by 0.16 eV in PBEsol. Its other charges were started only there, and on another site its levels may differ.", "VASP then ran HSE06 on three of the defect's structures and on the perfect cell, with the atoms held. Those are the states that were stable in r²SCAN or might become so, and the hybrid hasn't tested any other charge. The valence-band top is the perfect cell's highest level, moved by r²SCAN's step from its k-point to the true top, and the gap of 3.8 eV is HSE06's by our DFT code.", "A carrier is widely spread in the hybrid. In so small a cell its exchange with itself and the size correction then make its level too deep, so that isn't settled.", "As the Fermi level rises through the gap, the defect's charge seems to go from +1 to 0, then −1. (+1/0) isn't settled, and came out 0.12 eV above the valence-band top and 3.73 eV below the conduction-band bottom. (0/−1) lies 1.77 eV above the valence-band top and 2.07 eV below the conduction-band bottom.", "Counting from the valence-band top, the study from r²SCAN's energies, in the same gap, has (0/−1) at 1.80 eV.", "At a charge of −1, it has 1 H at 1.04 Å, where O had 1 H at 1.00 Å. At a charge of 0, with one unpaired electron and 87% of the atoms' spin on one N, it has 1 H at 1.06 Å, where O had 1 H at 1.00 Å. At a charge of +1, with two unpaired electrons and 51% of the atoms' spin on one N, it has 1 H at 1.08 Å, where O had 1 H at 1.00 Å.", "At a charge of +1 a carrier has a wide orbital, which in so small a cell gains up to 0.18 eV too much by exchange with itself, so it may be bound that much less.", "HSE06 often makes so wide a gap too narrow, by a few tenths of an eV or, in the widest, by over 2 eV, so levels may lie further from one edge or both than is given, and one just inside the true gap may be missed."], "on_the_method": {"known_error": "Only two deep acceptors' levels were checked, which were 0.06 and 0.13 eV deeper than measured."}}, "run_times": {"this_property": ["Our DFT code, r²SCAN single point (6 atoms, 128 k-points): 5 s on 4 vCPUs (Intel Xeon).", "Our DFT code, HSE06 single point with band energies, 2 runs (6 atoms, 147 k-points): 2.6 min (bands at 2 k-points) and 2.7 min (bands at 1 k-point) on 16 vCPUs (Intel Xeon).", "Our DFT code, r²SCAN single point with band energies (6 atoms, 243 k-points, bands at 4 k-points): 5 s on 4 vCPUs (Intel Xeon).", "Our DFT code, r²SCAN DFPT Γ-point phonons, permittivity and Born charges with their ground state (6 atoms, 128 k-points, further k-points of its own for the field's response): 17 s on 4 vCPUs (Intel Xeon).", "pydefect, finite-size charge corrections, 11 runs: 2 to 3 s each on 4 vCPUs (AMD EPYC), summing to 27 s.", "Its runs, timed or not, include those on the perfect crystal, and the semilocal search for the defect's structures."]}}